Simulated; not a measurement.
{"reaction": "MoCl4(thf)2 + H2 → MoHCl3(thf)2 + HCl", "what": "Exchange of Cl in tetrachlorobis(tetrahydrofuran)molybdenum with H2, in the gas", "ligands": {"thf": "tetrahydrofuran"}, "about": "Each species is calculated as one uncharged molecule in vacuum, in its lowest form found, whatever its form in a real solid, liquid or vapour. Molecules are chosen to fill series, and some have never been made.", "series": ["Exchange of Cl in MoCl4Z2 (Z neutral) with H2, in the gas", "Exchange of Cl in MoCl4(thf)2 with a co-reactant, in the gas"], "method": {"program": "The DFT code, in Gaussian basis sets, with all electrons and scalar relativity (X2C).", "structures": "Shapes, conformers and spins were searched with the learned potential OrbMol-v2. The lowest few of each spin were then relaxed in PBE0-D3(BJ), which also gave the harmonic vibrations. That used x2c-TZVPPall on C and H, and the energies' basis on other atoms.", "energies": "Single points on those structures, each with a search for lower electronic states, in x2c-TZVPPall (quadruple zeta from K on) with added diffuse functions, and with no counterpoise correction. Open shells are unrestricted, and so is a singlet where that lowers it. Each species has the spin that is lowest in ωB97M-V, which is the main method. ωB97M(2) is a double hybrid. Its second-order term can fail badly for a partly filled d shell, above all in the first row.", "thermal_terms": "An ideal gas at 1 bar, of rigid rotors with PBE0-D3(BJ)'s unscaled harmonic vibrations. The entropy of modes under about 100 cm⁻¹ is damped by Grimme's formula. Only one conformer counts, so entropies and free energies of floppy molecules are rough. All the methods share these terms, and the spin–orbit shift.", "charges_and_bond_orders": "Intrinsic charges and spin populations come from the DFT code's own form of intrinsic atomic orbitals, and bond orders are Wiberg–Mayer indices in similar orbitals.", "spin_orbit_coupling": "Its shift is that of self-consistent two-component PBE0, in a triple-zeta basis with spin–orbit core potentials on heavy atoms. A light degenerate radical has its first-order lowering instead, and a free F, Cl or Br atom has its hydride's shift plus that lowering (an atom's from the DFT code's built-in PBE atom)."}, "check_against_measurements": "This reaction counts as unchecked, as the check had too few cases like it. On 30 measured exchange enthalpies (nearly all the mean, per ligand, of replacing all of a centre's halides, methyls or hydrides with HF or water), ωB97M-V is off by a mean of 5 kJ/mol (11%), and passes the marks that were set beforehand.", "check_of_the_search": "Of 139 random reactions that were searched again, with 2.5 times the effort and other random starts, 0 of 263 species and 2 of 32 saddles came out over 4 kJ/mol lower. The largest fall in a barrier was 41 kJ/mol (13%). The reaction enthalpies moved by a mean of 0.1 kJ/mol (0.04%). That leaves out 1 whose repeat hadn't ended.", "products_less_reactants": {"enthalpy_at_298_K_kJ_per_mol": {"ωB97M-V": 107.3, "PBE0-D3(BJ)": 113.0, "r²SCAN-D4": 122.6, "ωB97M(2)": 117.3}, "agreement": "The 4 values agree on its sign. They span 15 kJ/mol, or 14% of ωB97M-V's.", "its_parts_kJ_per_mol": {"ωB97M-V electronic energy": 102.9, "spin–orbit shift": 0.6, "PBE0-D3(BJ) zero-point energy": 6.8, "heating to 298 K": -3.1}, "PBE0-D3(BJ)_entropy_at_298_K_J_per_mol_K": 49, "ωB97M-V_Gibbs_energy_at_1_bar_kJ_per_mol": {"298 K": 93, "500 K": 84, "700 K": 77}, "D3(BJ)_dispersion's_part_of_PBE0's_value_kJ_per_mol": 12.1}, "barrier": {"path": "One step, in the reactant's spin, in which one molecule of the co-reactant binds to the centre, and passes a hydrogen to the leaving ligand's donor atom. No other mechanism was searched, and one may be faster. Oxidative addition followed by reductive elimination, a common path on a centre with d electrons to spare, wasn't searched.", "search": "It's the lowest found in 32 tries with the learned potential OrbMol-v2, refined in PBE0-D3(BJ). It was followed downhill to both sides in PBE0-D3(BJ) too.", "check_against_measurements": "This kind of step is unchecked, as the check had no such case. A check on 9 measured activation energies (of β-hydride elimination from alkyls of B, Al and Ga, and of the decay of SiH4, Si2H6 and GeH4) missed its marks, as only 5 gave a saddle in PBE0. With ωB97M-V added for such saddles, 9 of the same cases give one, and ωB97M-V is off by a mean of 10 kJ/mol (6.3%), and most on Si2H6, whose saddle lies under its products. Its changes between like molecules are 83% off, and too few are clear for a verdict.", "from_the_separate_reactants_to_the_saddle_without_tunnelling": {"enthalpy_at_298_K_kJ_per_mol": {"ωB97M-V": 131.3, "PBE0-D3(BJ)": 128.1, "r²SCAN-D4": 128.0, "ωB97M(2)": 139.4}, "agreement": "The 4 values agree on its sign. They span 11 kJ/mol, or 9% of ωB97M-V's.", "its_parts_kJ_per_mol": {"ωB97M-V electronic energy": 128.4, "spin–orbit shift": 0.6, "PBE0-D3(BJ) zero-point energy": 9.4, "heating to 298 K": -7.2}, "PBE0-D3(BJ)_entropy_at_298_K_J_per_mol_K": -105, "ωB97M-V_Gibbs_energy_at_1_bar_kJ_per_mol": {"298 K": 163, "500 K": 186, "700 K": 211}, "D3(BJ)_dispersion's_part_of_PBE0's_value_kJ_per_mol": 0.2}, "saddle_in_PBE0-D3(BJ)": {"imaginary_wavenumber_cm⁻¹": 116, "breaking": [{"bond": "H–H", "length_Å": 1.164, "order": 0.22}, {"bond": "Mo–Cl", "length_Å": 3.061, "order": 0.23}], "forming": [{"bond": "Cl–H", "length_Å": 1.401, "order": 0.65}, {"bond": "Mo–H", "length_Å": 1.732, "order": 0.61}], "moving_hydrogen's_intrinsic_charge_e": 0.18, "centre's_intrinsic_charge_e": 1.17, "atoms_Å": "Mo 0.000 0.000 0.000; Cl -2.265 0.509 -0.177; Cl -0.094 -2.150 0.936; Cl 0.528 2.171 -0.840; Cl 2.886 -0.051 1.018; C -0.671 2.242 3.675; C 0.238 1.154 4.229; C 0.138 0.082 3.171; O -0.016 0.824 1.927; C -0.342 2.219 2.202; H -1.720 1.985 3.837; H -0.486 3.223 4.110; H 1.266 1.516 4.309; H -0.074 0.784 5.205; H 1.017 -0.546 3.068; H -0.746 -0.544 3.288; H 0.541 2.806 1.952; H -1.160 2.495 1.541; C -1.587 -0.769 -4.001; C -1.518 -2.223 -3.556; C -1.322 -2.089 -2.065; O -0.478 -0.921 -1.928; C -0.552 -0.099 -3.122; H -2.577 -0.357 -3.794; H -1.371 -0.629 -5.060; H -0.663 -2.728 -4.010; H -2.418 -2.789 -3.795; H -0.802 -2.917 -1.592; H -2.258 -1.897 -1.537; H -0.814 0.913 -2.823; H 0.447 -0.095 -3.563; H 1.379 -0.255 -1.017; H 2.203 -0.189 -0.197"}}, "rates": {"method": "Transition-state theory for this one path, with no tunnelling or recrossing, for a free precursor molecule in 100 Pa of the co-reactant. It's capped where the step or its reverse would outrun the collisions of hard spheres 5 Å across. Oxidative addition followed by reductive elimination, a common path on a centre with d electrons to spare, wasn't searched. It's the forward rate alone, in the high-pressure limit, so a small molecule at a reactor's pressure can be far slower, and a surface far faster. The rates aren't checked against measurements, and an error of 10 kJ/mol changes one 8-fold at 300 °C. The methods share their entropies, whose error can be tenfold too, and isn't in the spread.", "200 °C": {"log10_of_the_rate_per_s": {"ωB97M-V": -10.2, "PBE0-D3(BJ)": -9.8, "r²SCAN-D4": -9.8, "ωB97M(2)": -11.1}, "spread_across_methods_in_powers_of_ten": 1.3, "in_ωB97M-V": {"set_by": "the saddle", "ΔH_kJ_per_mol": 128, "log10_of_the_prefactor_of_exp(−ΔH/RT)_per_s": 4.0}}, "300 °C": {"log10_of_the_rate_per_s": {"ωB97M-V": -7.7, "PBE0-D3(BJ)": -7.4, "r²SCAN-D4": -7.4, "ωB97M(2)": -8.4}, "spread_across_methods_in_powers_of_ten": 1.0, "in_ωB97M-V": {"set_by": "the saddle", "ΔH_kJ_per_mol": 127, "log10_of_the_prefactor_of_exp(−ΔH/RT)_per_s": 3.9}}, "400 °C": {"log10_of_the_rate_per_s": {"ωB97M-V": -5.9, "PBE0-D3(BJ)": -5.7, "r²SCAN-D4": -5.7, "ωB97M(2)": -6.6}, "spread_across_methods_in_powers_of_ten": 0.9, "in_ωB97M-V": {"set_by": "the saddle", "ΔH_kJ_per_mol": 127, "log10_of_the_prefactor_of_exp(−ΔH/RT)_per_s": 3.9}}}, "species": [{"species": "MoCl4(thf)2", "name": "tetrachlorobis(tetrahydrofuran)molybdenum", "formula": "C8H16Cl4MoO2", "spin": "triplet", "⟨S²⟩_in_ωB97M-V": 2.01, "spins_tried": ["singlet", "triplet"], "electronic_energies_of_other_low_spins_over_this_one_kJ_per_mol": {"broken-symmetry singlet (a mixture of spins, with ⟨S²⟩ = 0.91 in ωB97M-V)": {"ωB97M-V": 27.5, "PBE0-D3(BJ)": 28.6, "r²SCAN-D4": 30.6, "ωB97M(2)": 25.9}}, "starts_relaxed": {"by the learned potential": 66, "by DFT, until clearly higher": 4}, "in_PBE0-D3(BJ)": {"bonds_to_the_centre": [{"ligand": "Cl", "count": 4, "distances_Å": {"Mo–Cl": 2.357}, "bond_order": 0.71, "relaxed_force_constant_N_per_m": 158, "ligand's_intrinsic_charge_e": -0.46}, {"ligand": "thf", "count": 2, "distances_Å": {"Mo–O": 2.054}, "bond_order": 0.48, "relaxed_force_constant_N_per_m": 179, "ligand's_intrinsic_charge_e": 0.28}], "angles_degrees": {"Cl–Mo–Cl": [89, 91, 180], "Cl–Mo–O": [90], "O–Mo–O": [180]}, "centre's_charge_e": {"intrinsic": 1.27, "Bader": 2.08}, "centre's_intrinsic_spin_population": 1.8, "dipole_moment_D": 0.01, "highest_filled_level_eV": -6.14, "orbital_gap_eV": 2.59, "zero_point_energy_kJ_per_mol": 642.9, "entropy_at_298_K_J_per_mol_K": 593, "strongest_harmonic_infrared_bands_[cm⁻¹,km/mol]": [[285, 68], [363, 285], [896, 433], [1050, 89], [3079, 53]], "atoms_Å": "Mo 0.000 0.000 0.000; Cl -2.013 1.199 -0.259; Cl -1.238 -1.864 0.728; Cl 1.237 1.864 -0.729; Cl 2.014 -1.198 0.260; C 0.715 0.766 4.205; C -0.136 1.980 3.851; C 0.004 2.052 2.349; O 0.142 0.661 1.940; C 0.395 -0.198 3.088; H 1.776 1.024 4.195; H 0.473 0.343 5.180; H -1.178 1.814 4.129; H 0.206 2.897 4.328; H -0.857 2.453 1.817; H 0.907 2.566 2.020; H -0.517 -0.772 3.256; H 1.202 -0.872 2.806; C -0.731 -0.768 -4.201; C 0.127 -1.978 -3.853; C 0.001 -2.051 -2.350; O -0.144 -0.661 -1.940; C -0.406 0.198 -3.086; H -1.791 -1.030 -4.180; H -0.500 -0.344 -5.177; H 1.167 -1.807 -4.140; H -0.214 -2.897 -4.328; H 0.869 -2.446 -1.826; H -0.896 -2.572 -2.014; H -1.211 0.870 -2.799; H 0.504 0.772 -3.261"}}, {"species": "H2", "name": "hydrogen", "formula": "H2", "smiles": "[H][H]", "spin": "singlet"}, {"species": "MoHCl3(thf)2", "name": "trichlorohydridobis(tetrahydrofuran)molybdenum", "formula": "C8H17Cl3MoO2", "spin": "triplet", "⟨S²⟩_in_ωB97M-V": 2.014, "spins_tried": ["singlet", "triplet"], "electronic_energies_of_other_low_spins_over_this_one_kJ_per_mol": {"broken-symmetry singlet (a mixture of spins, with ⟨S²⟩ = 0.85 in ωB97M-V)": {"ωB97M-V": 42.7, "PBE0-D3(BJ)": 44.5, "r²SCAN-D4": 50.0, "ωB97M(2)": 42.0}}, "starts_relaxed": {"by the learned potential": 66, "by DFT, until clearly higher": 5}, "in_PBE0-D3(BJ)": {"bonds_to_the_centre": [{"ligand": "H", "count": 1, "distances_Å": {"Mo–H": 1.675}, "bond_order": 0.82, "relaxed_force_constant_N_per_m": 211, "ligand's_intrinsic_charge_e": -0.19}, {"ligand": "Cl", "count": 2, "distances_Å": {"Mo–Cl": 2.297}, "bond_order": 0.84, "relaxed_force_constant_N_per_m": 198, "ligand's_intrinsic_charge_e": -0.41}, {"ligand": "Cl", "count": 1, "distances_Å": {"Mo–Cl": 2.325}, "bond_order": 0.79, "relaxed_force_constant_N_per_m": 186, "ligand's_intrinsic_charge_e": -0.42}, {"ligand": "thf", "count": 1, "distances_Å": {"Mo–O": 2.259}, "bond_order": 0.27, "relaxed_force_constant_N_per_m": 81, "ligand's_intrinsic_charge_e": 0.15}, {"ligand": "thf", "count": 1, "distances_Å": {"Mo–O": 2.271}, "bond_order": 0.27, "relaxed_force_constant_N_per_m": 78, "ligand's_intrinsic_charge_e": 0.15}], "angles_degrees": {"Cl–Mo–Cl": [93, 109, 110], "Cl–Mo–H": [98, 101, 138], "Cl–Mo–O": [80, 82, 83, 168, 171], "H–Mo–O": [72], "O–Mo–O": [99]}, "centre's_charge_e": {"intrinsic": 1.13, "Bader": 1.89}, "centre's_intrinsic_spin_population": 1.9, "dipole_moment_D": 6.79, "highest_filled_level_eV": -6.04, "orbital_gap_eV": 3.47, "zero_point_energy_kJ_per_mol": 658.2, "entropy_at_298_K_J_per_mol_K": 585, "strongest_harmonic_infrared_bands_[cm⁻¹,km/mol]": [[359, 164], [900, 202], [1079, 104], [1947, 131], [3067, 84]], "atoms_Å": "Mo 0.000 0.000 0.000; H 0.102 -1.339 -1.001; Cl -2.276 0.299 0.077; Cl 0.038 -1.087 2.022; Cl 1.036 2.070 0.207; C 3.926 -2.188 -0.088; C 3.991 -1.387 1.204; C 3.123 -0.186 0.890; O 2.161 -0.651 -0.093; C 2.479 -2.003 -0.480; H 4.183 -3.239 0.040; H 4.587 -1.759 -0.844; H 5.002 -1.095 1.486; H 3.555 -1.960 2.025; H 2.578 0.192 1.751; H 3.681 0.630 0.431; H 1.822 -2.684 0.066; H 2.281 -2.091 -1.547; C -1.835 0.710 -3.915; C -1.047 2.011 -3.917; C -0.539 2.066 -2.495; O -0.262 0.689 -2.149; C -0.973 -0.191 -3.055; H -2.807 0.858 -3.440; H -1.996 0.294 -4.909; H -1.651 2.882 -4.166; H -0.213 1.958 -4.621; H -1.296 2.448 -1.806; H 0.381 2.627 -2.363; H -1.549 -0.899 -2.466; H -0.220 -0.729 -3.636"}}, {"species": "HCl", "name": "hydrogen chloride", "formula": "HCl", "smiles": "Cl", "spin": "singlet"}], "run_times": ["search over shapes, conformers and spins, with the learned potential OrbMol-v2, 4 runs (2 to 31 atoms): 9 to 665 s each on 4 vCPUs (AMD EPYC).", "PBE0-D3(BJ) relaxations and vibrations, in the DFT code, 2 runs (31 atoms): 2,364 to 2,385 s each on 16 vCPUs (AMD EPYC).", "single points in four functionals, with PBE0's charges and bond orders, in the DFT code, 5 runs (31 to 33 atoms): 237 to 503 s each on 16 vCPUs (AMD EPYC).", "PBE0-D3(BJ) relaxations and vibrations, in the DFT code, 2 runs (2 atoms): 3 to 4 s each on 4 vCPUs (AMD EPYC).", "single points in four functionals, with PBE0's charges and bond orders, in the DFT code, 2 runs (2 atoms): 8 to 10 s each on 4 vCPUs (AMD EPYC).", "PBE0 single points without and with spin–orbit coupling, in the DFT code, 3 runs (31 to 33 atoms): 132 to 206 s each on 16 vCPUs (AMD EPYC).", "PBE0 single points without and with spin–orbit coupling, in the DFT code, 2 runs (2 atoms): 3 s each on 4 vCPUs (AMD EPYC).", "search for the saddle point, with the learned potential OrbMol-v2 (33 atoms): 930 s on 4 vCPUs (AMD EPYC).", "PBE0-D3(BJ) saddle search and vibrations, in the DFT code (33 atoms): 4,897 s on 16 vCPUs (AMD EPYC)."]}